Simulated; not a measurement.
{"formula": "SrScPt2", "space_group": "R-3m", "property": "electric field gradients and quadrupole couplings", "method": {"name": "r²SCAN", "program": "dft", "known_error": "These runs use's own PAW data, which differ from the ground state's."}, "notes": ["The gradients are for atoms at rest. Vzz is the tensor's principal value of largest size. A coupling is the size of eQVzz/h, for the isotope's tabulated quadrupole moment Q (Stone, IAEA, INDC(NDS)-0833, 2021).", "Spin–orbit coupling is left out, which can move the gradients at and beside Pt. In our tests it moved some heavy elements' by next to nothing, and Bi's in Bi₂Se₃ by over half.", "We haven't compared a gradient at Pt with measurement, so the known error doesn't cover it."], "caution": "Some of these results are doubtful; see the notes after them.", "values": {"sites": {"Sr": {"Vzz_1e21_V_per_m2": -3.53, "asymmetry": 0.0, "isotope": "87Sr", "quadrupole_coupling_size_MHz": 26.0, "highest_NQR_line_MHz": 4.34}, "Sc": {"Vzz_1e21_V_per_m2": 6.67, "asymmetry": 0.0, "isotope": "45Sc", "quadrupole_coupling_size_MHz": 35.5, "highest_NQR_line_MHz": 7.6}, "Pt": {"Vzz_1e21_V_per_m2": 1.33, "asymmetry": 0.0, "Vzz_axis": "along c"}}}, "structure": {"cell": {"a": 4.505, "c": 16.195}, "sites": [["Sr", "3a", 0, 0, 0], ["Sc", "3b", 0, 0, 0.5], ["Pt", "6c", 0, 0, 0.2093]], "relaxed_in": "r²SCAN", "starting_structure": "a calculated one from the Alexandria database"}, "ground_state": {"method": "r²SCAN", "program": "dft", "energy_above_hull_meV_per_atom": 106, "magnetic_order": "none"}, "notes_on_the_results": {"notes": ["By Löwdin's projections in the DFT code, Pt's d orbitals hold 9.13 electrons, and dxy + dx²−y² − (dxz + dyz)/2 − dz² is −0.06, with z along the axis of Vzz. These counts move charge from anions to cations, so they compare only between sites with like neighbours, and to about 0.03 electron. A positive imbalance makes Vzz more positive, but uneven p orbitals, which aren't counted, often outweigh it.", "The gradient at Pt is what is left of large parts that cancel.", "At Sr and Sc, a coarser mesh of k-points may change the gradient by up to a quarter, or by 0.04 × 10²¹ V/m² where it is small."]}, "run_times": {"this_property": ["r²SCAN single point with electric field gradients (4 atoms, 12,800 k-points): 1.9 min on 4 vCPUs (Intel Xeon).", "r²SCAN single point with electric field gradients on a coarser k-mesh as a check (4 atoms, 5,324 k-points): 83 s on 4 vCPUs (Intel Xeon).", "r²SCAN single point (4 atoms, 2,560 k-points): 38 s on 4 vCPUs (Intel Xeon).", "Together these used 16 vCPU-minutes."]}}